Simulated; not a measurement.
{"material": "amorphous B₂Ti₂O₇ on 4H-SiC", "family": "amorphous insulators on GaN and silicon carbide", "design": {"channel": "4H-SiC", "host": "B", "guest": "Ti", "share": 0.5, "nitrogen": 0}, "what": "one periodic stack of amorphous B₂Ti₂O₇ and 4H-SiC(0001), with two interfaces", "formula": "Ti20B20C120H24O82Si120", "method": "Quenched from the melt with the learned potential PET-MAD, and partly relaxed in r²SCAN with the channel's inner planes held. The barriers use this stack's line-up, HSE06 edges for the channel, and dielectric-dependent PBE0 edges for the vibrating glass. The channel is two mirrored halves, whose backs are capped with hydrogen and face each other across a gap.", "check_against_measurements": {"summary": "Barriers for holes were compared with 18 photoemission values from three groups, mostly of simple oxides on GaN. A change of insulator within one group's values was 0.63 eV off, against 1.03 eV for predicting no change, but among the metal oxides alone it was hardly better than predicting no change. Barriers for electrons failed the same check (1.6 eV off, no better than no change), and oxynitrides, the interface's own dipole and the other properties are unchecked.", "properties": {"barrier for holes": {"bar": "missed, with an error in a change of 0.63 eV, where 0.5 was allowed and predicting no change gives 1.03", "least_change_taken_as_resolved": "0.65 eV"}}, "failed": {"barrier for electrons": "an error in a change of 1.63 eV, against a bar of 0.50 and 1.60 for predicting no change"}}, "known_limit": "Against 12 measured cases on GaN and SiC, ten of this method's conduction edges were within about 0.8 eV, as often high as low. MgO's was about 3 eV too low, and that of an oxide of Al and Ti 1.5 eV too high. So a change in the barrier for electrons between insulators was no better than predicting none.", "caveats": ["By our own rule, a cell is partly crystallised if its cations' strongest Bragg peak is over half a perfect crystal's. Glassy ones have 0.15 to 0.4 of it, and some lie between.", "The hybrid's gaps of these glasses can miss those of real films by about 2 eV either way. Silica's is 9.9 eV against a measured 8.9 (Afanas'ev and Stesmans, 2000), and MgO's barriers on GaN are 2.3 eV for holes and 0.1 for electrons, against a measured 1.2 and 2.8 (Supardan and colleagues, 2019)."], "quench_ps": 14.1, "partly_crystallised": false, "strongest_bragg_peak_of_the_cations": 0.201, "barriers_ev": {"electrons": 0.576, "holes": 2.459}, "r2scan_gap_at_one_k_point_ev": 1.49, "largest_force_left_ev_angstrom": 0.058, "structure_from_learned_potential": {"lattice_angstrom": [[9.228, 5.328, 0.0], [-9.228, 5.328, 0.0], [0.0, 0.0, 44.741]], "sites_fractional": [["Si", 0.9995, 0.507, 0.6145], ["Si", 0.1643, 0.8353, 0.6129], ["Si", 0.0035, 0.0047, 0.6117], ["Si", 0.1656, 0.3396, 0.6136], ["Si", 0.3375, 0.6723, 0.6124], ["Si", 0.3358, 0.1712, 0.6124], ["Si", 0.4994, 0.4996, 0.6112], ["Si", 0.6671, 0.8346, 0.6122], ["Si", 0.4993, 0.0025, 0.6112], ["Si", 0.6671, 0.3374, 0.6104], ["Si", 0.8354, 0.6714, 0.6122], ["Si", 0.8284, 0.1646, 0.615], ["C", 0.168, 0.6691, 0.5992], ["C", 0.3318, 0.0023, 0.5987], ["C", 0.1698, 0.1738, 0.5992], ["C", 0.3329, 0.5027, 0.5987], ["C", 0.5023, 0.8376, 0.5979], ["C", 0.4997, 0.3345, 0.5971], ["C", 0.6668, 0.668, 0.5985], ["C", 0.8343, 0.0027, 0.5994], ["C", 0.6675, 0.1687, 0.5982], ["C", 0.8346, 0.504, 0.5983], ["C", 0.0006, 0.8376, 0.5977], ["C", 0.9959, 0.3352, 0.6009], ["Si", 0.1667, 0.6668, 0.5567], ["Si", 0.3327, 0.0002, 0.5563], ["Si", 0.1676, 0.1683, 0.5565], ["Si", 0.3328, 0.5003, 0.5564], ["Si", 0.5002, 0.834, 0.556], ["Si", 0.4996, 0.3332, 0.5556], ["Si", 0.6668, 0.6669, 0.5563], ["Si", 0.8333, 0.0006, 0.5566], ["Si", 0.6673, 0.1668, 0.5561], ["Si", 0.834, 0.5009, 0.5562], ["Si", 0.0, 0.834, 0.5561], ["Si", 0.9988, 0.3336, 0.5573], ["C", 0.1667, 0.5, 0.5423], ["C", 0.3333, 0.8333, 0.5423], ["C", 0.1667, 1.0, 0.5423], ["C", 0.3333, 0.3333, 0.5423], ["C", 0.5, 0.6667, 0.5423], ["C", 0.5, 0.1667, 0.5423], ["C", 0.6667, 0.5, 0.5423], ["C", 0.8333, 0.8333, 0.5423], ["C", 0.6667, 1.0, 0.5423], ["C", 0.8333, 0.3333, 0.5423], ["C", 0.0, 0.6667, 0.5423], ["C", 0.0, 0.1667, 0.5423], ["Si", 0.1667, 0.5, 0.5], ["Si", 0.3333, 0.8333, 0.5], ["Si", 0.1667, 1.0, 0.5], ["Si", 0.3333, 0.3333, 0.5], ["Si", 0.5, 0.6667, 0.5], ["Si", 0.5, 0.1667, 0.5], ["Si", 0.6667, 0.5, 0.5], ["Si", 0.8333, 0.8333, 0.5], ["Si", 0.6667, 1.0, 0.5], ["Si", 0.8333, 0.3333, 0.5], ["Si", 0.0, 0.6667, 0.5], ["Si", 0.0, 0.1667, 0.5], ["C", 0.1667, 0.6667, 0.4859], ["C", 0.3333, 0.0, 0.4859], ["C", 0.1667, 0.1667, 0.4859], ["C", 0.3333, 0.5, 0.4859], ["C", 0.5, 0.8333, 0.4859], ["C", 0.5, 0.3333, 0.4859], ["C", 0.6667, 0.6667, 0.4859], ["C", 0.8333, 0.0, 0.4859], ["C", 0.6667, 0.1667, 0.4859], ["C", 0.8333, 0.5, 0.4859], ["C", 0.0, 0.8333, 0.4859], ["C", 0.0, 0.3333, 0.4859], ["Si", 0.1667, 0.6667, 0.4437], ["Si", 0.3333, 0.0, 0.4437], ["Si", 0.1667, 0.1667, 0.4437], ["Si", 0.3333, 0.5, 0.4437], ["Si", 0.5, 0.8333, 0.4437], ["Si", 0.5, 0.3333, 0.4437], ["Si", 0.6667, 0.6667, 0.4437], ["Si", 0.8333, 0.0, 0.4437], ["Si", 0.6667, 0.1667, 0.4437], ["Si", 0.8333, 0.5, 0.4437], ["Si", 0.0, 0.8333, 0.4437], ["Si", 0.0, 0.3333, 0.4437], ["C", 1.0, 0.5, 0.4297], ["C", 0.1667, 0.8333, 0.4297], ["C", 0.0, 0.0, 0.4297], ["C", 0.1667, 0.3333, 0.4297], ["C", 0.3333, 0.6667, 0.4297], ["C", 0.3333, 0.1667, 0.4297], ["C", 0.5, 0.5, 0.4297], ["C", 0.6667, 0.8333, 0.4297], ["C", 0.5, 1.0, 0.4297], ["C", 0.6667, 0.3333, 0.4297], ["C", 0.8333, 0.6667, 0.4297], ["C", 0.8333, 0.1667, 0.4297], ["Si", 1.0, 0.5, 0.3874], ["Si", 0.1667, 0.8333, 0.3874], ["Si", 0.0, 0.0, 0.3874], ["Si", 0.1667, 0.3333, 0.3874], ["Si", 0.3333, 0.6667, 0.3874], ["Si", 0.3333, 0.1667, 0.3874], ["Si", 0.5, 0.5, 0.3874], ["Si", 0.6667, 0.8333, 0.3874], ["Si", 0.5, 1.0, 0.3874], ["Si", 0.6667, 0.3333, 0.3874], ["Si", 0.8333, 0.6667, 0.3874], ["Si", 0.8333, 0.1667, 0.3874], ["C", 0.1667, 0.6667, 0.3733], ["C", 0.3333, 0.0, 0.3733], ["C", 0.1667, 0.1667, 0.3733], ["C", 0.3333, 0.5, 0.3733], ["C", 0.5, 0.8333, 0.3733], ["C", 0.5, 0.3333, 0.3733], ["C", 0.6667, 0.6667, 0.3733], ["C", 0.8333, 0.0, 0.3733], ["C", 0.6667, 0.1667, 0.3733], ["C", 0.8333, 0.5, 0.3733], ["C", 0.0, 0.8333, 0.3733], ["C", 0.0, 0.3333, 0.3733], ["H", 0.1667, 0.6667, 0.3494], ["H", 0.3333, 0.0, 0.3494], ["H", 0.1667, 0.1667, 0.3494], ["H", 0.3333, 0.5, 0.3494], ["H", 0.5, 0.8333, 0.3494], ["H", 0.5, 0.3333, 0.3494], ["H", 0.6667, 0.6667, 0.3494], ["H", 0.8333, 0.0, 0.3494], ["H", 0.6667, 0.1667, 0.3494], ["H", 0.8333, 0.5, 0.3494], ["H", 0.0, 0.8333, 0.3494], ["H", 0.0, 0.3333, 0.3494], ["Si", 0.9997, 0.4998, 0.0005], ["Si", 0.1664, 0.8335, 0.0003], ["Si", 0.0029, 0.0031, 0.0001], ["Si", 0.1666, 0.3283, 0.9977], ["Si", 0.3311, 0.6667, 0.9994], ["Si", 0.3328, 0.1699, 0.0002], ["Si", 0.5055, 0.5018, 0.0012], ["Si", 0.665, 0.8285, 0.0006], ["Si", 0.5004, 0.0019, 0.0002], ["Si", 0.6643, 0.3342, 0.0], ["Si", 0.8295, 0.6697, 0.0], ["Si", 0.8308, 0.169, 0.9998], ["C", 0.1659, 0.6671, 0.0145], ["C", 0.3328, 0.0005, 0.0135], ["C", 0.1666, 0.1672, 0.0151], ["C", 0.3336, 0.4994, 0.0122], ["C", 0.499, 0.8336, 0.0132], ["C", 0.5003, 0.3339, 0.0146], ["C", 0.6667, 0.667, 0.0165], ["C", 0.8322, 0.0006, 0.0128], ["C", 0.6653, 0.1686, 0.0146], ["C", 0.8323, 0.5014, 0.013], ["C", 0.9997, 0.8336, 0.0135], ["C", 0.0011, 0.3332, 0.0131], ["Si", 0.1666, 0.6667, 0.0564], ["Si", 0.3331, 0.0001, 0.0561], ["Si", 0.1666, 0.1671, 0.0564], ["Si", 0.3331, 0.4996, 0.0555], ["Si", 0.4997, 0.8332, 0.0559], ["Si", 0.5001, 0.3334, 0.0565], ["Si", 0.6667, 0.6667, 0.0572], ["Si", 0.8333, 0.0003, 0.0558], ["Si", 0.6664, 0.1672, 0.0564], ["Si", 0.8329, 0.5002, 0.0559], ["Si", 0.9999, 0.8334, 0.0561], ["Si", 0.0006, 0.3331, 0.0558], ["C", 0.1667, 0.5, 0.0702], ["C", 0.3333, 0.8333, 0.0702], ["C", 0.1667, 1.0, 0.0702], ["C", 0.3333, 0.3333, 0.0702], ["C", 0.5, 0.6667, 0.0702], ["C", 0.5, 0.1667, 0.0702], ["C", 0.6667, 0.5, 0.0702], ["C", 0.8333, 0.8333, 0.0702], ["C", 0.6667, 1.0, 0.0702], ["C", 0.8333, 0.3333, 0.0702], ["C", 0.0, 0.6667, 0.0702], ["C", 0.0, 0.1667, 0.0702], ["Si", 0.1667, 0.5, 0.1126], ["Si", 0.3333, 0.8333, 0.1126], ["Si", 0.1667, 1.0, 0.1126], ["Si", 0.3333, 0.3333, 0.1126], ["Si", 0.5, 0.6667, 0.1126], ["Si", 0.5, 0.1667, 0.1126], ["Si", 0.6667, 0.5, 0.1126], ["Si", 0.8333, 0.8333, 0.1126], ["Si", 0.6667, 1.0, 0.1126], ["Si", 0.8333, 0.3333, 0.1126], ["Si", 0.0, 0.6667, 0.1126], ["Si", 0.0, 0.1667, 0.1126], ["C", 0.1667, 0.6667, 0.1266], ["C", 0.3333, 0.0, 0.1266], ["C", 0.1667, 0.1667, 0.1266], ["C", 0.3333, 0.5, 0.1266], ["C", 0.5, 0.8333, 0.1266], ["C", 0.5, 0.3333, 0.1266], ["C", 0.6667, 0.6667, 0.1266], ["C", 0.8333, 0.0, 0.1266], ["C", 0.6667, 0.1667, 0.1266], ["C", 0.8333, 0.5, 0.1266], ["C", 0.0, 0.8333, 0.1266], ["C", 0.0, 0.3333, 0.1266], ["Si", 0.1667, 0.6667, 0.1688], ["Si", 0.3333, 0.0, 0.1688], ["Si", 0.1667, 0.1667, 0.1688], ["Si", 0.3333, 0.5, 0.1688], ["Si", 0.5, 0.8333, 0.1688], ["Si", 0.5, 0.3333, 0.1688], ["Si", 0.6667, 0.6667, 0.1688], ["Si", 0.8333, 0.0, 0.1688], ["Si", 0.6667, 0.1667, 0.1688], ["Si", 0.8333, 0.5, 0.1688], ["Si", 0.0, 0.8333, 0.1688], ["Si", 0.0, 0.3333, 0.1688], ["C", 1.0, 0.5, 0.1828], ["C", 0.1667, 0.8333, 0.1828], ["C", 0.0, 0.0, 0.1828], ["C", 0.1667, 0.3333, 0.1828], ["C", 0.3333, 0.6667, 0.1828], ["C", 0.3333, 0.1667, 0.1828], ["C", 0.5, 0.5, 0.1828], ["C", 0.6667, 0.8333, 0.1828], ["C", 0.5, 1.0, 0.1828], ["C", 0.6667, 0.3333, 0.1828], ["C", 0.8333, 0.6667, 0.1828], ["C", 0.8333, 0.1667, 0.1828], ["Si", 1.0, 0.5, 0.2251], ["Si", 0.1667, 0.8333, 0.2251], ["Si", 0.0, 0.0, 0.2251], ["Si", 0.1667, 0.3333, 0.2251], ["Si", 0.3333, 0.6667, 0.2251], ["Si", 0.3333, 0.1667, 0.2251], ["Si", 0.5, 0.5, 0.2251], ["Si", 0.6667, 0.8333, 0.2251], ["Si", 0.5, 1.0, 0.2251], ["Si", 0.6667, 0.3333, 0.2251], ["Si", 0.8333, 0.6667, 0.2251], ["Si", 0.8333, 0.1667, 0.2251], ["C", 0.1667, 0.6667, 0.2392], ["C", 0.3333, 0.0, 0.2392], ["C", 0.1667, 0.1667, 0.2392], ["C", 0.3333, 0.5, 0.2392], ["C", 0.5, 0.8333, 0.2392], ["C", 0.5, 0.3333, 0.2392], ["C", 0.6667, 0.6667, 0.2392], ["C", 0.8333, 0.0, 0.2392], ["C", 0.6667, 0.1667, 0.2392], ["C", 0.8333, 0.5, 0.2392], ["C", 0.0, 0.8333, 0.2392], ["C", 0.0, 0.3333, 0.2392], ["H", 0.1667, 0.6667, 0.2631], ["H", 0.3333, 0.0, 0.2631], ["H", 0.1667, 0.1667, 0.2631], ["H", 0.3333, 0.5, 0.2631], ["H", 0.5, 0.8333, 0.2631], ["H", 0.5, 0.3333, 0.2631], ["H", 0.6667, 0.6667, 0.2631], ["H", 0.8333, 0.0, 0.2631], ["H", 0.6667, 0.1667, 0.2631], ["H", 0.8333, 0.5, 0.2631], ["H", 0.0, 0.8333, 0.2631], ["H", 0.0, 0.3333, 0.2631], ["Ti", 0.5463, 0.1745, 0.6691], ["O", 0.9058, 0.835, 0.7442], ["O", 0.4123, 0.3654, 0.9135], ["O", 0.1988, 0.4983, 0.6926], ["Ti", 0.8035, 0.5907, 0.7431], ["O", 0.6603, 0.8233, 0.8224], ["O", 0.691, 0.0404, 0.782], ["O", 0.8105, 0.1786, 0.9637], ["O", 0.1672, 0.5306, 0.9094], ["O", 0.427, 0.9286, 0.8075], ["O", 0.6456, 0.6475, 0.9225], ["B", 0.0445, 0.0056, 0.6764], ["O", 0.0105, 0.0528, 0.8507], ["O", 0.9366, 0.0133, 0.7862], ["Ti", 0.0633, 0.1793, 0.8122], ["O", 0.773, 0.5123, 0.909], ["B", 0.32, 0.1967, 0.6806], ["O", 0.1643, 0.3517, 0.6501], ["B", 0.124, 0.3706, 0.6779], ["O", 0.981, 0.629, 0.8576], ["O", 0.9321, 0.9017, 0.6929], ["O", 0.6977, 0.0703, 0.9102], ["O", 0.2408, 0.3587, 0.8085], ["B", 0.6109, 0.2628, 0.8788], ["O", 0.9161, 0.2078, 0.8288], ["B", 0.6712, 0.6747, 0.9546], ["O", 0.5535, 0.7548, 0.7621], ["O", 0.6973, 0.2333, 0.6977], ["O", 0.7782, 0.4813, 0.8159], ["O", 0.3324, 0.1833, 0.9645], ["Ti", 0.5525, 0.8602, 0.7952], ["O", 0.3564, 0.1763, 0.6494], ["B", 0.1263, 0.4082, 0.8928], ["O", 0.5758, 0.8152, 0.9058], ["Ti", 0.9774, 0.614, 0.8141], ["Ti", 0.1917, 0.4919, 0.7834], ["O", 0.4093, 0.1482, 0.6981], ["O", 0.0071, 0.2557, 0.6916], ["O", 0.0768, 0.7352, 0.9167], ["B", 0.5294, 0.6163, 0.7611], ["O", 0.9451, 0.6691, 0.7731], ["O", 0.4957, 0.486, 0.6471], ["O", 0.8291, 0.2312, 0.7349], ["B", 0.3777, 0.3891, 0.7917], ["O", 0.1462, 0.8143, 0.7054], ["O", 0.9976, 0.5288, 0.6511], ["Ti", 0.9087, 0.675, 0.8875], ["O", 0.3606, 0.2645, 0.7749], ["O", 0.5548, 0.3355, 0.8645], ["O", 0.1746, 0.0882, 0.6909], ["B", 0.4554, 0.4698, 0.6764], ["O", 0.2275, 0.3722, 0.8846], ["B", 0.5597, 0.6809, 0.905], ["O", 0.3116, 0.6661, 0.9629], ["O", 0.1634, 0.7957, 0.8057], ["Ti", 0.1669, 0.1448, 0.9399], ["O", 0.8044, 0.6775, 0.9639], ["Ti", 0.8614, 0.1154, 0.764], ["Ti", 0.8178, 0.1359, 0.6939], ["B", 0.0194, 0.0193, 0.8803], ["O", 0.9839, 0.3243, 0.8863], ["O", 0.1816, 0.5467, 0.7445], ["O", 0.8755, 0.608, 0.7058], ["O", 0.7297, 0.3883, 0.7418], ["Ti", 0.1516, 0.6259, 0.9401], ["O", 0.8508, 0.6779, 0.6484], ["Ti", 0.6357, 0.4796, 0.8364], ["O", 0.0656, 0.1113, 0.9036], ["O", 0.4533, 0.58, 0.8877], ["O", 0.3641, 0.7214, 0.7108], ["O", 0.6545, 0.3317, 0.647], ["B", 0.8979, 0.9159, 0.7219], ["O", 0.51, 0.595, 0.6929], ["B", 0.4567, 0.8679, 0.718], ["O", 0.6555, 0.3281, 0.9625], ["Ti", 0.6019, 0.4213, 0.9287], ["O", 0.6336, 0.5858, 0.7525], ["O", 0.4954, 0.451, 0.8121], ["O", 0.1467, 0.8287, 0.6488], ["O", 0.0317, 0.2747, 0.7766], ["O", 0.1746, 0.075, 0.8046], ["B", 0.296, 0.8052, 0.8042], ["O", 0.6917, 0.2191, 0.8634], ["B", 0.3667, 0.4369, 0.8954], ["O", 0.5004, 0.0129, 0.6483], ["B", 0.6757, 0.9475, 0.8964], ["O", 0.5865, 0.2424, 0.9098], ["O", 0.392, 0.5041, 0.7704], ["O", 0.0206, 0.0121, 0.9639], ["B", 0.2595, 0.1272, 0.7795], ["O", 0.759, 0.9726, 0.8714], ["Ti", 0.656, 0.1551, 0.9415], ["O", 0.1631, 0.3039, 0.9616], ["O", 0.6591, 0.8269, 0.6488], ["B", 0.2418, 0.5845, 0.7173], ["B", 0.7478, 0.2923, 0.7268], ["O", 0.6567, 0.7931, 0.9648], ["O", 0.32, 0.6881, 0.7983], ["Ti", 0.2662, 0.976, 0.7206], ["Ti", 0.9919, 0.6791, 0.6723], ["O", 0.7342, 0.6558, 0.8599], ["O", 0.8538, 0.0168, 0.7259], ["O", 0.2052, 0.0156, 0.7577], ["O", 0.0194, 0.0214, 0.6478], ["O", 0.5469, 0.5218, 0.9651], ["Ti", 0.5113, 0.7492, 0.6756], ["O", 0.3633, 0.6874, 0.6487], ["O", 0.1645, 0.817, 0.9632], ["O", 0.0058, 0.5049, 0.9637], ["O", 0.8051, 0.1432, 0.652], ["O", 0.3631, 0.3404, 0.6889], ["Ti", 0.8404, 0.1828, 0.8647], ["Ti", 0.0166, 0.8791, 0.7826], ["O", 0.9209, 0.8016, 0.8176], ["O", 0.4147, 0.9457, 0.7343], ["O", 0.5829, 0.9225, 0.7012], ["O", 0.053, 0.5026, 0.8053], ["Ti", 0.8138, 0.8441, 0.8441], ["B", 0.1456, 0.8616, 0.9342], ["O", 0.9448, 0.8682, 0.8841], ["O", 0.5123, 0.0164, 0.9633], ["O", 0.2003, 0.9929, 0.9243]]}, "structure_after_r2scan": {"lattice_angstrom": [[9.228, 5.328, 0.0], [-9.228, 5.328, 0.0], [0.0, 0.0, 44.741]], "sites_fractional": [["Si", 0.9996, 0.5048, 0.6142], ["Si", 0.1635, 0.8332, 0.6129], ["Si", 0.0027, 0.0022, 0.612], ["Si", 0.165, 0.3368, 0.6135], ["Si", 0.3373, 0.6703, 0.6124], ["Si", 0.3356, 0.1688, 0.6124], ["Si", 0.498, 0.497, 0.6112], ["Si", 0.6672, 0.8324, 0.6123], ["Si", 0.4993, 0.0004, 0.611], ["Si", 0.6668, 0.3358, 0.6103], ["Si", 0.8345, 0.6685, 0.6122], ["Si", 0.8285, 0.1627, 0.6146], ["C", 0.1682, 0.6678, 0.5993], ["C", 0.3315, 0.0001, 0.5987], ["C", 0.1691, 0.1712, 0.5994], ["C", 0.332, 0.5006, 0.5986], ["C", 0.5024, 0.8358, 0.598], ["C", 0.4994, 0.3329, 0.5972], ["C", 0.6659, 0.6655, 0.5987], ["C", 0.8343, 0.0007, 0.5993], ["C", 0.6673, 0.1672, 0.5982], ["C", 0.8344, 0.5019, 0.5982], ["C", 0.9997, 0.8356, 0.5978], ["C", 0.9961, 0.3335, 0.6008], ["Si", 0.1668, 0.6666, 0.5568], ["Si", 0.3325, 0.9997, 0.5563], ["Si", 0.1676, 0.1678, 0.5566], ["Si", 0.3326, 0.4999, 0.5564], ["Si", 0.5003, 0.8337, 0.556], ["Si", 0.4995, 0.3329, 0.5557], ["Si", 0.6668, 0.6664, 0.5563], ["Si", 0.8333, 0.0001, 0.5566], ["Si", 0.6673, 0.1666, 0.5561], ["Si", 0.8339, 0.5004, 0.5562], ["Si", 0.9998, 0.8337, 0.5562], ["Si", 0.9987, 0.3333, 0.5572], ["C", 0.1667, 0.5, 0.5423], ["C", 0.3333, 0.8333, 0.5423], ["C", 0.1667, 1.0, 0.5423], ["C", 0.3333, 0.3333, 0.5423], ["C", 0.5, 0.6667, 0.5423], ["C", 0.5, 0.1667, 0.5423], ["C", 0.6667, 0.5, 0.5423], ["C", 0.8333, 0.8333, 0.5423], ["C", 0.6667, 1.0, 0.5423], ["C", 0.8333, 0.3333, 0.5423], ["C", 0.0, 0.6667, 0.5423], ["C", 0.0, 0.1667, 0.5423], ["Si", 0.1667, 0.5, 0.5], ["Si", 0.3333, 0.8333, 0.5], ["Si", 0.1667, 1.0, 0.5], ["Si", 0.3333, 0.3333, 0.5], ["Si", 0.5, 0.6667, 0.5], ["Si", 0.5, 0.1667, 0.5], ["Si", 0.6667, 0.5, 0.5], ["Si", 0.8333, 0.8333, 0.5], ["Si", 0.6667, 1.0, 0.5], ["Si", 0.8333, 0.3333, 0.5], ["Si", 0.0, 0.6667, 0.5], ["Si", 0.0, 0.1667, 0.5], ["C", 0.1667, 0.6667, 0.4859], ["C", 0.3333, 0.0, 0.4859], ["C", 0.1667, 0.1667, 0.4859], ["C", 0.3333, 0.5, 0.4859], ["C", 0.5, 0.8333, 0.4859], ["C", 0.5, 0.3333, 0.4859], ["C", 0.6667, 0.6667, 0.4859], ["C", 0.8333, 0.0, 0.4859], ["C", 0.6667, 0.1667, 0.4859], ["C", 0.8333, 0.5, 0.4859], ["C", 0.0, 0.8333, 0.4859], ["C", 0.0, 0.3333, 0.4859], ["Si", 0.1667, 0.6667, 0.4437], ["Si", 0.3333, 0.0, 0.4437], ["Si", 0.1667, 0.1667, 0.4437], ["Si", 0.3333, 0.5, 0.4437], ["Si", 0.5, 0.8333, 0.4437], ["Si", 0.5, 0.3333, 0.4437], ["Si", 0.6667, 0.6667, 0.4437], ["Si", 0.8333, 0.0, 0.4437], ["Si", 0.6667, 0.1667, 0.4437], ["Si", 0.8333, 0.5, 0.4437], ["Si", 0.0, 0.8333, 0.4437], ["Si", 0.0, 0.3333, 0.4437], ["C", 1.0, 0.5, 0.4297], ["C", 0.1667, 0.8333, 0.4297], ["C", 0.0, 0.0, 0.4297], ["C", 0.1667, 0.3333, 0.4297], ["C", 0.3333, 0.6667, 0.4297], ["C", 0.3333, 0.1667, 0.4297], ["C", 0.5, 0.5, 0.4297], ["C", 0.6667, 0.8333, 0.4297], ["C", 0.5, 1.0, 0.4297], ["C", 0.6667, 0.3333, 0.4297], ["C", 0.8333, 0.6667, 0.4297], ["C", 0.8333, 0.1667, 0.4297], ["Si", 1.0, 0.5, 0.3874], ["Si", 0.1667, 0.8333, 0.3874], ["Si", 0.0, 0.0, 0.3874], ["Si", 0.1667, 0.3333, 0.3874], ["Si", 0.3333, 0.6667, 0.3874], ["Si", 0.3333, 0.1667, 0.3874], ["Si", 0.5, 0.5, 0.3874], ["Si", 0.6667, 0.8333, 0.3874], ["Si", 0.5, 1.0, 0.3874], ["Si", 0.6667, 0.3333, 0.3874], ["Si", 0.8333, 0.6667, 0.3874], ["Si", 0.8333, 0.1667, 0.3874], ["C", 0.1667, 0.6667, 0.3733], ["C", 0.3333, 0.0, 0.3733], ["C", 0.1667, 0.1667, 0.3733], ["C", 0.3333, 0.5, 0.3733], ["C", 0.5, 0.8333, 0.3733], ["C", 0.5, 0.3333, 0.3733], ["C", 0.6667, 0.6667, 0.3733], ["C", 0.8333, 0.0, 0.3733], ["C", 0.6667, 0.1667, 0.3733], ["C", 0.8333, 0.5, 0.3733], ["C", 0.0, 0.8333, 0.3733], ["C", 0.0, 0.3333, 0.3733], ["H", 0.1667, 0.6667, 0.3494], ["H", 0.3333, 0.0, 0.3494], ["H", 0.1667, 0.1667, 0.3494], ["H", 0.3333, 0.5, 0.3494], ["H", 0.5, 0.8333, 0.3494], ["H", 0.5, 0.3333, 0.3494], ["H", 0.6667, 0.6667, 0.3494], ["H", 0.8333, 0.0, 0.3494], ["H", 0.6667, 0.1667, 0.3494], ["H", 0.8333, 0.5, 0.3494], ["H", 0.0, 0.8333, 0.3494], ["H", 0.0, 0.3333, 0.3494], ["Si", 0.9995, 0.4976, 0.0006], ["Si", 0.1663, 0.8314, 0.0003], ["Si", 0.0017, 0.0004, 0.0004], ["Si", 0.1658, 0.326, 0.9976], ["Si", 0.3314, 0.6649, 0.9995], ["Si", 0.3315, 0.1672, 0.0001], ["Si", 0.5051, 0.4995, 0.0011], ["Si", 0.665, 0.8262, 0.0004], ["Si", 0.5006, 0.9996, 0.0002], ["Si", 0.6639, 0.3315, 0.0002], ["Si", 0.83, 0.6673, 0.0003], ["Si", 0.8314, 0.1673, 0.0001], ["C", 0.1658, 0.6654, 0.0144], ["C", 0.333, 0.9988, 0.0132], ["C", 0.1658, 0.1651, 0.0151], ["C", 0.3334, 0.4974, 0.012], ["C", 0.4994, 0.8317, 0.0131], ["C", 0.4996, 0.3315, 0.0145], ["C", 0.6667, 0.6651, 0.0164], ["C", 0.8317, 0.9986, 0.0128], ["C", 0.6654, 0.1665, 0.0146], ["C", 0.8323, 0.4993, 0.013], ["C", 0.9998, 0.8318, 0.0135], ["C", 0.0011, 0.3316, 0.0132], ["Si", 0.1665, 0.6664, 0.0564], ["Si", 0.3331, 0.9997, 0.0559], ["Si", 0.1665, 0.1667, 0.0564], ["Si", 0.333, 0.4991, 0.0554], ["Si", 0.4998, 0.8328, 0.0559], ["Si", 0.4999, 0.3329, 0.0564], ["Si", 0.6666, 0.6664, 0.0572], ["Si", 0.8331, 0.9998, 0.0558], ["Si", 0.6662, 0.1667, 0.0564], ["Si", 0.8329, 0.4998, 0.0559], ["Si", 1.0, 0.833, 0.0561], ["Si", 0.0006, 0.3327, 0.0558], ["C", 0.1667, 0.5, 0.0702], ["C", 0.3333, 0.8333, 0.0702], ["C", 0.1667, 1.0, 0.0702], ["C", 0.3333, 0.3333, 0.0702], ["C", 0.5, 0.6667, 0.0702], ["C", 0.5, 0.1667, 0.0702], ["C", 0.6667, 0.5, 0.0702], ["C", 0.8333, 0.8333, 0.0702], ["C", 0.6667, 1.0, 0.0702], ["C", 0.8333, 0.3333, 0.0702], ["C", 0.0, 0.6667, 0.0702], ["C", 0.0, 0.1667, 0.0702], ["Si", 0.1667, 0.5, 0.1126], ["Si", 0.3333, 0.8333, 0.1126], ["Si", 0.1667, 1.0, 0.1126], ["Si", 0.3333, 0.3333, 0.1126], ["Si", 0.5, 0.6667, 0.1126], ["Si", 0.5, 0.1667, 0.1126], ["Si", 0.6667, 0.5, 0.1126], ["Si", 0.8333, 0.8333, 0.1126], ["Si", 0.6667, 1.0, 0.1126], ["Si", 0.8333, 0.3333, 0.1126], ["Si", 0.0, 0.6667, 0.1126], ["Si", 0.0, 0.1667, 0.1126], ["C", 0.1667, 0.6667, 0.1266], ["C", 0.3333, 0.0, 0.1266], ["C", 0.1667, 0.1667, 0.1266], ["C", 0.3333, 0.5, 0.1266], ["C", 0.5, 0.8333, 0.1266], ["C", 0.5, 0.3333, 0.1266], ["C", 0.6667, 0.6667, 0.1266], ["C", 0.8333, 0.0, 0.1266], ["C", 0.6667, 0.1667, 0.1266], ["C", 0.8333, 0.5, 0.1266], ["C", 0.0, 0.8333, 0.1266], ["C", 0.0, 0.3333, 0.1266], ["Si", 0.1667, 0.6667, 0.1688], ["Si", 0.3333, 0.0, 0.1688], ["Si", 0.1667, 0.1667, 0.1688], ["Si", 0.3333, 0.5, 0.1688], ["Si", 0.5, 0.8333, 0.1688], ["Si", 0.5, 0.3333, 0.1688], ["Si", 0.6667, 0.6667, 0.1688], ["Si", 0.8333, 0.0, 0.1688], ["Si", 0.6667, 0.1667, 0.1688], ["Si", 0.8333, 0.5, 0.1688], ["Si", 0.0, 0.8333, 0.1688], ["Si", 0.0, 0.3333, 0.1688], ["C", 1.0, 0.5, 0.1828], ["C", 0.1667, 0.8333, 0.1828], ["C", 0.0, 0.0, 0.1828], ["C", 0.1667, 0.3333, 0.1828], ["C", 0.3333, 0.6667, 0.1828], ["C", 0.3333, 0.1667, 0.1828], ["C", 0.5, 0.5, 0.1828], ["C", 0.6667, 0.8333, 0.1828], ["C", 0.5, 1.0, 0.1828], ["C", 0.6667, 0.3333, 0.1828], ["C", 0.8333, 0.6667, 0.1828], ["C", 0.8333, 0.1667, 0.1828], ["Si", 1.0, 0.5, 0.2251], ["Si", 0.1667, 0.8333, 0.2251], ["Si", 0.0, 0.0, 0.2251], ["Si", 0.1667, 0.3333, 0.2251], ["Si", 0.3333, 0.6667, 0.2251], ["Si", 0.3333, 0.1667, 0.2251], ["Si", 0.5, 0.5, 0.2251], ["Si", 0.6667, 0.8333, 0.2251], ["Si", 0.5, 1.0, 0.2251], ["Si", 0.6667, 0.3333, 0.2251], ["Si", 0.8333, 0.6667, 0.2251], ["Si", 0.8333, 0.1667, 0.2251], ["C", 0.1667, 0.6667, 0.2392], ["C", 0.3333, 0.0, 0.2392], ["C", 0.1667, 0.1667, 0.2392], ["C", 0.3333, 0.5, 0.2392], ["C", 0.5, 0.8333, 0.2392], ["C", 0.5, 0.3333, 0.2392], ["C", 0.6667, 0.6667, 0.2392], ["C", 0.8333, 0.0, 0.2392], ["C", 0.6667, 0.1667, 0.2392], ["C", 0.8333, 0.5, 0.2392], ["C", 0.0, 0.8333, 0.2392], ["C", 0.0, 0.3333, 0.2392], ["H", 0.1667, 0.6667, 0.2631], ["H", 0.3333, 0.0, 0.2631], ["H", 0.1667, 0.1667, 0.2631], ["H", 0.3333, 0.5, 0.2631], ["H", 0.5, 0.8333, 0.2631], ["H", 0.5, 0.3333, 0.2631], ["H", 0.6667, 0.6667, 0.2631], ["H", 0.8333, 0.0, 0.2631], ["H", 0.6667, 0.1667, 0.2631], ["H", 0.8333, 0.5, 0.2631], ["H", 0.0, 0.8333, 0.2631], ["H", 0.0, 0.3333, 0.2631], ["Ti", 0.5491, 0.1716, 0.6689], ["O", 0.9045, 0.8186, 0.7439], ["O", 0.4249, 0.3613, 0.9136], ["O", 0.2026, 0.4922, 0.6923], ["Ti", 0.8074, 0.5761, 0.7433], ["O", 0.6637, 0.8031, 0.8228], ["O", 0.6914, 0.0187, 0.7824], ["O", 0.8145, 0.1775, 0.9637], ["O", 0.1744, 0.5305, 0.9093], ["O", 0.431, 0.9033, 0.8098], ["O", 0.6497, 0.6417, 0.9224], ["B", 0.0463, 0.9943, 0.676], ["O", 0.0172, 0.0329, 0.8508], ["O", 0.9307, 0.9912, 0.7872], ["Ti", 0.0612, 0.1605, 0.813], ["O", 0.7794, 0.5059, 0.9096], ["B", 0.3209, 0.1885, 0.6806], ["O", 0.1611, 0.3437, 0.65], ["B", 0.1234, 0.3637, 0.678], ["O", 0.9817, 0.6116, 0.8579], ["O", 0.939, 0.8837, 0.6925], ["O", 0.7089, 0.0651, 0.9098], ["O", 0.2395, 0.3392, 0.8082], ["B", 0.6184, 0.2553, 0.8792], ["O", 0.9235, 0.1924, 0.8311], ["B", 0.6737, 0.6715, 0.9548], ["O", 0.5542, 0.7336, 0.7625], ["O", 0.7021, 0.226, 0.6972], ["O", 0.7787, 0.4705, 0.815], ["O", 0.3276, 0.1777, 0.9643], ["Ti", 0.5549, 0.8375, 0.7961], ["O", 0.3577, 0.1712, 0.6493], ["B", 0.1312, 0.4033, 0.8945], ["O", 0.5789, 0.808, 0.9057], ["Ti", 0.9807, 0.5982, 0.8147], ["Ti", 0.1913, 0.4716, 0.7834], ["O", 0.4109, 0.1409, 0.6981], ["O", 0.0066, 0.2511, 0.6922], ["O", 0.0827, 0.7316, 0.9163], ["B", 0.5294, 0.5949, 0.761], ["O", 0.9509, 0.6571, 0.7731], ["O", 0.4893, 0.4811, 0.647], ["O", 0.818, 0.2039, 0.7351], ["B", 0.3784, 0.3701, 0.7917], ["O", 0.1512, 0.8038, 0.7052], ["O", 0.9984, 0.5252, 0.6509], ["Ti", 0.9139, 0.6632, 0.888], ["O", 0.3622, 0.2437, 0.7758], ["O", 0.5625, 0.3272, 0.8644], ["O", 0.1756, 0.0781, 0.6906], ["B", 0.4548, 0.4621, 0.6766], ["O", 0.2297, 0.3608, 0.8879], ["B", 0.5626, 0.6737, 0.9051], ["O", 0.3141, 0.6648, 0.963], ["O", 0.1685, 0.7727, 0.8075], ["Ti", 0.1606, 0.1379, 0.9405], ["O", 0.8059, 0.673, 0.9639], ["Ti", 0.8591, 0.0935, 0.7636], ["Ti", 0.8178, 0.1243, 0.693], ["B", 0.0187, 0.0048, 0.8811], ["O", 0.9886, 0.3195, 0.8877], ["O", 0.1854, 0.5311, 0.7447], ["O", 0.8767, 0.597, 0.7059], ["O", 0.736, 0.3746, 0.7423], ["Ti", 0.1539, 0.6214, 0.9406], ["O", 0.8486, 0.6708, 0.6484], ["Ti", 0.6391, 0.4692, 0.8362], ["O", 0.0553, 0.0982, 0.9039], ["O", 0.4552, 0.572, 0.8879], ["O", 0.3679, 0.7112, 0.7119], ["O", 0.6549, 0.3294, 0.6469], ["B", 0.901, 0.8991, 0.7211], ["O", 0.5146, 0.5868, 0.6933], ["B", 0.4604, 0.8584, 0.7179], ["O", 0.6558, 0.322, 0.9626], ["Ti", 0.6085, 0.4191, 0.9299], ["O", 0.6353, 0.5668, 0.7524], ["O", 0.4949, 0.4351, 0.8122], ["O", 0.1437, 0.8259, 0.6488], ["O", 0.028, 0.2516, 0.7766], ["O", 0.1708, 0.0537, 0.8043], ["B", 0.2995, 0.7806, 0.806], ["O", 0.6979, 0.2103, 0.8635], ["B", 0.3722, 0.4301, 0.8966], ["O", 0.502, 0.0104, 0.6481], ["B", 0.6821, 0.9392, 0.8966], ["O", 0.5951, 0.2367, 0.91], ["O", 0.3918, 0.4817, 0.7698], ["O", 0.0158, 0.0063, 0.964], ["B", 0.2584, 0.1072, 0.7798], ["O", 0.7649, 0.9615, 0.8715], ["Ti", 0.6598, 0.1483, 0.9415], ["O", 0.1607, 0.2996, 0.9615], ["O", 0.6603, 0.8231, 0.6489], ["B", 0.2455, 0.574, 0.7177], ["B", 0.7477, 0.2761, 0.7269], ["O", 0.6578, 0.7891, 0.9647], ["O", 0.3222, 0.6637, 0.7991], ["Ti", 0.2689, 0.9663, 0.7204], ["Ti", 0.9912, 0.6739, 0.672], ["O", 0.7378, 0.6437, 0.8603], ["O", 0.8603, 0.0027, 0.7246], ["O", 0.2037, 0.9969, 0.7577], ["O", 0.0157, 0.0168, 0.6482], ["O", 0.5488, 0.5177, 0.965], ["Ti", 0.5113, 0.7383, 0.6752], ["O", 0.3635, 0.684, 0.6487], ["O", 0.1642, 0.8129, 0.9631], ["O", 0.0061, 0.501, 0.9636], ["O", 0.8056, 0.138, 0.6516], ["O", 0.3626, 0.3319, 0.689], ["Ti", 0.8446, 0.1735, 0.8673], ["Ti", 0.013, 0.8634, 0.7825], ["O", 0.9249, 0.7829, 0.818], ["O", 0.4201, 0.9397, 0.7334], ["O", 0.5856, 0.9115, 0.7008], ["O", 0.0513, 0.4829, 0.8046], ["Ti", 0.8204, 0.8305, 0.8446], ["B", 0.1475, 0.8581, 0.934], ["O", 0.9442, 0.8537, 0.8851], ["O", 0.5142, 0.0121, 0.9631], ["O", 0.1983, 0.9885, 0.9241]]}, "definitions": "The barrier for holes is the channel's valence edge less the insulator's, and that for electrons is the insulator's conduction edge less the channel's. By our own rule, the glass's valence edge passes over one filled level for every 20 anions, which in oxides usually puts it 0.2 to 0.7 eV under the highest, and with nitrogen can put it further. Its conduction edge passes over up to as many empty levels that are spread over fewer than ten atoms.", "run_times": ["r²SCAN and HSE06 on the channel's crystal (8 atoms): 8 s on 16 vCPUs (Intel Xeon).", "melt, quench and vibrations of the glass with PET-MAD, 6 runs (110 atoms): 1,914 to 2,860 s each on 4 vCPUs (AMD EPYC).", "r²SCAN relaxation of the glass in the DFT code, 6 runs (110 atoms): 242 to 987 s each on 16 vCPUs (AMD EPYC, Intel Xeon).", "levels of the glass in the DFT code, once with HSE06 and twice with dielectric-dependent PBE0, 6 runs (110 atoms): 272 to 730 s each on 16 vCPUs (AMD EPYC, Intel Xeon).", "melt and quench of the insulator on the channel with PET-MAD, 10 runs (290 atoms): 755 to 3,116 s each on 16 vCPUs (AMD EPYC, Intel Xeon).", "r²SCAN relaxation of the stack in the DFT code, 10 runs (386 atoms): 198 to 792 s each on 16 vCPUs (Intel Xeon)."]}